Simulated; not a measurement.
{"formula": "C2H12N6O8S2Zn", "space_group": "I-42d", "property": "large polarons", "method": {"name": "r²SCAN+rVV10, by Fröhlich's model and Feynman's solution of it, from the band masses, the Born charges and the vibrations at Γ, with the response to a field in r²SCAN", "program": "dft", "known_error": "In our tests on six simple semiconductors and halides, the electrons' coupling lay within 20% of the value that follows from measurements in five (listed by Devreese, arXiv:cond-mat/0004497) and was half of it in CuCl (whose measured phonon we took from memory), and holes, edges of d or f bands and compounds of Pb, Bi or Po weren't tested."}, "notes": ["The remaining notes are on the crystal's structure and ground state.", "The gap in r²SCAN+rVV10 is typically 20 to 30% too narrow, by our tests."], "caution": "Some of these results are doubtful; see the notes after them.", "structure": {"cell": {"a": 9.433, "c": 14.039}, "sites": [["Zn", "4a", 0, 0, 0], ["C", "8d", 0.4871, 0.25, 0.125], ["O", "16e", 0.076, 0.6671, 0.1883], ["O", "16e", 0.1101, 0.1525, 0.1808], ["N", "8d", 0.628, 0.25, 0.125], ["N", "16e", 0.0829, 0.1781, 0.6916], ["H", "16e", 0.0285, 0.1356, 0.7467], ["H", "16e", 0.1897, 0.1802, 0.6937], ["H", "16e", 0.1821, 0.696, 0.5748], ["S", "8d", 0.0226, 0.25, 0.125]], "relaxed_in": "r²SCAN+rVV10", "starting_structure": "a calculated one from the Materials Project"}, "values": {"electron_frohlich_coupling": null, "electron_polaron_binding_meV": null, "electron_polaron_mass_m_e": null, "hole_frohlich_coupling": null, "hole_polaron_binding_meV": null, "hole_polaron_mass_m_e": null, "mean_longitudinal_polar_phonon_meV": null}, "ground_state": {"method": "r²SCAN+rVV10", "program": "dft", "energy_above_hull_meV_per_atom": 42, "magnetic_order": "none"}, "notes_on_the_results": {"notes": ["A vibration at Γ is imaginary, at 69i cm⁻¹, so the crystal would distort. That vibration's kinetic energy is 46% O, 30% N and 18% H. The model can't be solved with that vibration. ε∞, which doesn't depend on the vibrations, is 2.35."]}, "run_times": {"this_property": ["r²SCAN+rVV10 finite-difference Γ-point phonons with their ground state (62 atoms, 16 k-points): 11 min on 16 vCPUs (Intel Xeon).", "r²SCAN DFPT permittivity and Born charges with their ground state (62 atoms, 16 k-points, further k-points of its own for the field's response): 35 s on 16 vCPUs (Intel Xeon).", "r²SCAN+rVV10 single point with band energies, 3 runs (62 atoms, 16 k-points): from 4 s (bands at 1 k-point) to 3.6 min (bands at 197 k-points) on 16 vCPUs, summing to 4.7 min.", "Together these used 4.3 vCPU-hours."]}}